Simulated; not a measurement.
{"formula": "Sr3In2P4", "space_group": "C2/c", "property": "relaxed structure and formation energy", "method": {"name": "r²SCAN+rVV10", "program": "dft"}, "notes": ["A learned potential took the relaxation's first steps, and DFT finished it. No distortion of lower symmetry was looked for, except any that an order of spins or orbitals brings, so the crystal may be unstable against one.", "The hull is built from a list of measured and predicted phases of these elements, in the same method. Most of those were relaxed by a learned potential and then loosely by DFT, which in a few left the potential's cell as it was.", "A label such as Sr1 counts that element's sites, in the structure's order.", "The formation energy is relative to fcc Sr (ferromagnetic in r²SCAN+rVV10, unlike the real metal; the moments lower that metal by about 8 meV per Sr atom), fcc In and black P (measured enthalpies usually start from red P or else from white P, which lies higher).", "The gap in r²SCAN+rVV10 is typically 20 to 30% too narrow, by our tests."], "values": {"formation_energy_eV_per_atom": -1.01, "energy_above_hull_meV_per_atom": 16, "cohesive_energy_eV_per_atom": 3.82, "band_gap_eV": 1.48, "gap_is_direct": false, "least_direct_gap_eV": 1.53, "density_g_per_cm3": 4.22, "volume_Å3_per_atom": 26.92, "magnetic_order": "none", "dimensions_of_bonding": 3, "is_polar": false, "nearest_neighbours_Å": {"In–P": 2.54, "Sr–P": 2.97}, "neighbours": {"Sr1": "6 P (2 at 2.97, 2 at 3.15 and 2 at 3.23 Å) [SrP₆ octahedron, angles 80 to 101°]", "Sr2": "6 P at 2.99 to 3.52 Å [SrP₆ octahedron, uneven bonds, angles 78 to 103°]", "In": "4 P at 2.54 to 2.63 Å [InP₄ tetrahedron, angles 101 to 120°]", "P1": "2 In at 2.61 and 2.63 Å (76° apart) and 5 Sr at 3.13 to 3.52 Å", "P2": "2 In at 2.54 and 2.55 Å (115° apart) and 4 Sr at 2.97 to 3.15 Å"}, "shortest_distances_of_other_pairs_Å": {"In–In": 3.23, "Sr–In": 3.56, "Sr–Sr": 3.85}, "lowest_mixture_of_other_formulas": [{"formula": "Sr5In2P6", "space_group": "Pbam", "share_of_atoms": 0.722, "formation_energy_eV_per_atom": -1.103, "structure_is_by_analogy": true}, {"formula": "SrIn2P2", "space_group": "P6_3/mmc", "share_of_atoms": 0.278, "formation_energy_eV_per_atom": -0.781, "structure_is_from": "the Materials Project"}], "energy_above_that_mixture_meV_per_atom": 4}, "measured": ["Measured on Sr3In2P4 (orthorhombic, Pnnm): density 4.28 g/cm³ (X-ray density)."], "structure": {"cell": {"a": 13.418, "b": 10.525, "c": 6.864, "beta": 91.31}, "sites": [["Sr", "4e", 0, 0.0992, 0.25], ["Sr", "8f", 0.1209, 0.3719, 0.9664], ["In", "8f", 0.2024, 0.1233, 0.5933], ["P", "8f", 0.1106, 0.3307, 0.4746], ["P", "8f", 0.1534, 0.0908, 0.9451]], "relaxed_in": "r²SCAN+rVV10", "before_relaxation": {"source": "a calculated one from the Open Quantum Materials Database", "space_group": "C2/c", "cell": {"a": 13.482, "b": 10.59, "c": 6.945, "beta": 91.2}, "sites": [["Sr", "4e", 0, 0.0997, 0.25], ["Sr", "8f", 0.1218, 0.3723, 0.963], ["In", "8f", 0.2021, 0.1234, 0.5935], ["P", "8f", 0.1098, 0.3309, 0.4743], ["P", "8f", 0.1528, 0.0914, 0.945]]}}, "notes_on_the_results": {"notes": ["Through its 6 P, Sr1 shares faces with 2 Sr, edges with 2 Sr and 4 In, and corners with 10 Sr (Sr–P–Sr 123 to 142°) and 4 In. Through its 6 P, Sr2 shares a face with 1 Sr, edges with 6 Sr and 3 In, and corners with 7 Sr (Sr–P–Sr 123 to 165°) and 6 In. Through its 4 P, In shares edges with 5 Sr and 1 In, and corners with 8 Sr and 2 In (In–P–In 115°).", "The crystal lies 16 meV per atom above another structure of this formula, one from the Materials Project in space group Pnnm. That structure has a formation energy of −1.025 eV per atom and 26.7 Å³ per atom, and is listed with 18 atoms in its primitive cell. On its own mesh of k-points, that structure's gap is 1.0 eV in r²SCAN+rVV10 (a full calculation, which looks between those k-points, may find it up to 1 eV narrower, or closed). The Materials Project or the COD lists a sample in that space group.", "The relaxed crystal is itself among the listed phases, one built by analogy with a form of Sr₃Al₂P₄.", "No moments survive from a start with parallel spins.", "The band gap is indirect, from Γ to a point near k = (0.34, 0, −0.02). At their nearest, the two edges' k-points lie 0.16 Å⁻¹ apart. The least direct gap lies at Γ. Here k is in the reciprocal axes of the conventional cell."], "on_the_method": {"known_error": "On compounds with a large volume per atom in our tests, it missed measured formation enthalpies by 0.06 eV per atom and volumes by 1.7% on average. Its competing phases and elements may have used any of our builds. Put on one zero, their energies agreed within 0.13 meV per atom in nine of ten, but about one magnetic run in fifty ended in another state."}}, "run_times": {"relaxation_and_ground_state": ["The learned potential PET-MAD, first guess at the structure, which DFT may not use (18 atoms): 17 s on 4 vCPUs (AMD EPYC).", "r²SCAN+rVV10 single point, 2 runs (18 atoms): 8 s (24 k-points, spin-polarised) and 12 s (90 k-points) on 16 vCPUs (AMD EPYC).", "r²SCAN+rVV10 relaxation (18 atoms, 24 k-points, 6 steps): 11 s on 16 vCPUs (AMD EPYC).", "r²SCAN+rVV10 single point with band energies, 3 runs (18 atoms, 24 k-points): from 6 s (bands at 15 k-points) to 15 s (bands at 64 k-points) on 16 vCPUs (AMD EPYC), summing to 29 s.", "Together these used 17 vCPU-minutes."]}}